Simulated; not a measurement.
{"material": "amorphous SiO₂/largely crystalline HfO₂ with an oxide layer of 75% Li and 25% Y", "family": "dipole layers between amorphous silica and largely crystalline hafnia", "design": {"dopant": "Y", "codopant": "Li", "share": 75}, "added_cations_1e14_per_cm2": {"Li": 5.44, "Y": 1.81}, "method": "Learned potentials made this structure. NEP89 quenched the two films, and PET-MAD relaxed them, and then, with every mass set to 25 u, melted the middle of the stack at 5000 K, held it at 3200 K for 4.5 ps, cooled it to 1400 K in 9 ps and then to 100 K, and relaxed it. r²SCAN at 500 eV (PAW, Γ point, dipole correction) then relaxed it for up to 12 steps, towards 0.12 eV/Å. Atoms tagged 0 stayed where the potentials put them, and those tagged 2 moved as one body. The undoped stacks' and crystalline oxides' values were calculated beforehand in the DFT code, with the same PAW files. A threshold shift is the vacuum step of a blank, which is the same stack with a layer of HfO₂, less this stack's.", "check_against_measurements": "This method missed its check: for six elements, differences between mean shifts were 0.32 V off, where 0.25 was allowed and predicting no change gives 0.44. That supports a large change's direction, and not its size. The other quantities are unchecked. No measured shift was compared for Li. Measured with Y alone, in other stacks: −0.14 V for 0.1 nm of its oxide, and −0.22 V for 0.7 nm (Zheng et al., IEEE Transactions on Electron Devices, 2022).", "limits": "There is no silicon channel, gate metal or fixed charge, and the layer was put at the interface by hand. The potentials have no explicit long-range electrostatics. PET-MAD's energies favour large dipoles more than r²SCAN's do, so it probably exaggerates differences between layers. The slab's free faces can set its gap. The melt's height is fixed by an assumed volume for each oxide, which the added thickness mostly repeats.", "note": "This is one small glass. Its step scatters from glass to glass by 0.6 to 1.2 V, depending on the layer, so only the mean of many is a prediction. A state's shares are as the DFT code divides it among the atoms, and another division would give other shares.", "zero_of_the_shifts": "The blank only adds HfO₂ to HfO₂, which should shift nothing, yet its vacuum step lies 0.26 ± 0.05 V from that of the stack with no layer, for an unknown cause. So the zero of these shifts is unsure by about that much, and those from the blank were mostly more negative than the measured ones.", "threshold_shift_of_all_cells_V": {"mean": -0.751, "standard_error": 0.082, "cells": 127, "mean_from_the_stack_with_no_layer": -0.49}, "r2SCAN": {"vacuum_step_hafnia_less_silica_eV": -0.283, "slab_gap_eV": 4.183, "highest_filled_state_shares": {"O": 0.95, "Si": 0.0, "Hf": 0.05, "Li": 0.0, "Y": 0.0}, "lowest_empty_state_shares": {"O": 0.54, "Si": 0.07, "Hf": 0.32, "Li": 0.05, "Y": 0.03}, "threshold_shift_V": -1.242, "largest_force_left_eV_per_angstrom": 0.101, "dopants": {"Li": {"effective_coordination_number": 2.85, "oxygen_bond_angstrom": 1.945, "share_of_its_oxygens_on_Si": 0.44, "share_of_its_oxygens_on_Hf": 0.78}, "Y": {"effective_coordination_number": 5.75, "oxygen_bond_angstrom": 2.309, "share_of_its_oxygens_on_Si": 0.44, "share_of_its_oxygens_on_Hf": 0.78}}, "Si_O_Si_bridges": 42, "oxygens_on_one_Si": 12, "O_O_bonds": 0}, "structure_from_the_learned_potentials": {"cell_angstrom": [10.5, 10.5, 28.0], "elements": "O Si Si O O O Si O O O O Si O Si Si O Si Si O O O Si Si O O O O O O O O O Si O O O Si Si O O O Si O O O O Si O Si O Si O O O O Si O O Si Si O O Si Si O O Si O Si O O O Hf O O Hf O O Hf O O O Hf Hf Hf O O Hf O O Hf O O Hf O O O Hf O O O O O O Hf Hf O O O O O O O O O O O Hf Hf O O O O O O Hf Hf O O Hf O O Hf Hf Hf O O O O Hf O Hf Hf Hf O Li O Y Li Li O Li O Y Li O O Li", "tags": "11011110011110101111101110110111100101000000001100000110011111001001000012212211222112212211122211111112211121121222122111212212221122222111122111111111111111", "positions_angstrom": [[2.678, 4.318, 11.739], [1.568, 7.957, 9.398], [0.545, 3.571, 8.89], [1.732, 2.736, 9.668], [10.197, 4.216, 10.029], [7.125, 2.775, 12.215], [4.188, 0.292, 11.972], [4.433, 6.752, 5.303], [5.133, 9.379, 5.799], [9.51, 10.042, 10.913], [4.873, 5.535, 9.572], [9.632, 5.399, 10.909], [8.802, 7.822, 12.284], [8.955, 9.348, 6.939], [8.106, 7.102, 13.65], [5.259, 4.156, 5.359], [5.373, 4.628, 15.667], [9.984, 8.596, 11.465], [2.734, 6.932, 12.423], [5.953, 1.781, 10.039], [9.602, 3.432, 14.286], [8.358, 6.497, 8.193], [2.3, 8.473, 12.034], [5.304, 0.391, 13.107], [3.45, 1.708, 11.527], [4.256, 7.725, 7.74], [8.724, 6.32, 9.814], [0.499, 6.0, 11.559], [6.817, 6.023, 8.117], [3.141, 9.684, 12.688], [0.754, 8.708, 12.481], [9.216, 6.264, 14.53], [5.809, 0.249, 9.533], [9.848, 2.943, 7.916], [9.446, 10.3, 8.153], [5.266, 3.964, 14.129], [4.066, 5.213, 5.737], [2.228, 2.752, 11.232], [5.896, 3.523, 7.769], [5.955, 1.586, 5.844], [10.474, 4.151, 5.626], [6.244, 3.152, 6.223], [1.408, 8.662, 7.976], [2.59, 8.597, 5.736], [10.284, 9.016, 6.014], [8.441, 7.936, 7.513], [7.231, 2.577, 10.643], [8.514, 1.747, 10.02], [6.064, 0.06, 6.457], [7.864, 3.404, 6.037], [1.165, 8.214, 6.443], [2.559, 4.74, 5.289], [1.379, 4.453, 7.792], [7.248, 9.989, 9.617], [2.838, 1.413, 14.472], [1.242, 4.994, 6.241], [0.971, 6.608, 6.272], [2.42, 6.564, 9.233], [1.774, 5.566, 12.446], [8.736, 0.168, 9.627], [4.749, 10.117, 10.578], [7.029, 4.114, 10.02], [9.262, 3.897, 6.701], [3.867, 6.323, 8.53], [2.462, 8.775, 10.454], [5.434, 0.229, 7.957], [4.122, 8.143, 6.142], [0.087, 7.944, 10.062], [6.134, 4.733, 8.83], [9.126, 5.378, 7.343], [7.634, 10.082, 6.3], [3.843, 5.244, 7.336], [2.25, 10.17, 18.627], [5.615, 7.768, 20.894], [5.613, 10.491, 20.701], [2.277, 10.183, 15.302], [9.114, 7.768, 20.893], [7.366, 5.282, 22.655], [10.499, 4.94, 15.434], [9.287, 1.292, 17.012], [9.117, 10.491, 20.701], [0.364, 2.841, 22.705], [9.114, 3.989, 22.282], [0.832, 2.153, 14.08], [5.648, 10.425, 18.504], [3.863, 5.282, 22.656], [9.112, 2.517, 20.893], [3.935, 7.59, 16.85], [3.863, 8.09, 22.708], [7.364, 2.84, 22.711], [0.186, 7.735, 17.535], [0.378, 1.225, 19.101], [9.406, 9.166, 16.745], [9.116, 9.238, 22.284], [0.365, 8.09, 22.707], [0.365, 0.033, 22.658], [1.232, 6.055, 16.733], [0.542, 2.438, 17.468], [1.21, 3.219, 15.715], [3.573, 6.507, 18.687], [8.902, 6.672, 17.43], [7.428, 9.261, 18.372], [7.281, 2.292, 14.906], [0.363, 5.283, 22.656], [2.115, 3.988, 22.282], [7.656, 3.989, 13.76], [0.419, 6.418, 19.114], [5.827, 7.69, 17.116], [7.364, 0.031, 22.658], [0.356, 9.193, 18.906], [1.983, 0.803, 16.981], [9.116, 5.242, 20.698], [2.108, 3.438, 18.268], [2.115, 10.491, 20.701], [5.615, 5.242, 20.699], [5.615, 2.517, 20.895], [9.708, 3.967, 17.278], [5.615, 3.989, 22.282], [7.364, 6.653, 21.182], [4.332, 5.842, 15.868], [0.436, 0.29, 14.586], [1.379, 5.123, 13.914], [2.115, 2.516, 20.893], [7.012, 4.815, 15.784], [3.864, 2.841, 22.708], [3.864, 1.402, 21.184], [9.124, 10.445, 18.539], [7.365, 8.09, 22.709], [2.113, 5.242, 20.699], [2.115, 9.238, 22.283], [8.693, 4.865, 12.043], [7.486, 8.267, 14.637], [0.363, 6.652, 21.181], [5.615, 9.238, 22.284], [0.363, 1.402, 21.182], [2.114, 7.768, 20.891], [3.864, 0.032, 22.659], [3.886, 1.1, 19.059], [7.386, 1.276, 19.005], [2.036, 5.348, 18.561], [5.098, 3.341, 16.658], [7.363, 1.402, 21.184], [3.864, 6.653, 21.181], [7.673, 7.982, 16.692], [3.994, 9.178, 18.336], [9.331, 0.083, 15.503], [3.927, 9.005, 15.299], [7.454, 2.663, 16.983], [9.315, 5.285, 18.682], [4.444, 4.704, 12.696], [5.827, 0.75, 16.743], [3.789, 2.595, 17.875], [0.987, 2.35, 12.145], [5.147, 1.752, 14.828], [7.196, 5.801, 11.342], [6.904, 6.1, 13.2], [1.902, 8.692, 16.863], [5.532, 9.098, 14.208]]}, "structure_after_r2SCAN": {"cell_angstrom": [10.5, 10.5, 28.0], "elements": "O Si Si O O O Si O O O O Si O Si Si O Si Si O O O Si Si O O O O O O O O O Si O O O Si Si O O O Si O O O O Si O Si O Si O O O O Si O O Si Si O O Si Si O O Si O Si O O O Hf O O Hf O O Hf O O O Hf Hf Hf O O Hf O O Hf O O Hf O O O Hf O O O O O O Hf Hf O O O O O O O O O O O Hf Hf O O O O O O Hf Hf O O Hf O O Hf Hf Hf O O O O Hf O Hf Hf Hf O Li O Y Li Li O Li O Y Li O O Li", "tags": "11011110011110101111101110110111100101000000001100000110011111001001000012212211222112212211122211111112211121121222122111212212221122222111122111111111111111", "positions_angstrom": [[2.769, 4.473, 11.609], [1.595, 8.001, 9.408], [0.545, 3.571, 8.89], [1.754, 2.767, 9.633], [10.183, 4.242, 10.01], [7.244, 2.89, 12.198], [4.222, 0.459, 11.959], [4.433, 6.752, 5.303], [5.133, 9.379, 5.799], [9.595, 10.19, 10.891], [4.873, 5.537, 9.563], [9.679, 5.469, 10.863], [8.81, 8.038, 12.241], [8.955, 9.348, 6.939], [8.162, 7.432, 13.691], [5.259, 4.156, 5.359], [5.488, 5.071, 15.604], [10.048, 8.749, 11.459], [2.807, 7.044, 12.386], [6.001, 1.845, 10.034], [9.605, 3.808, 14.322], [8.358, 6.497, 8.193], [2.366, 8.603, 12.016], [5.301, 0.668, 13.11], [3.456, 1.824, 11.459], [4.256, 7.725, 7.74], [8.781, 6.404, 9.785], [0.564, 6.083, 11.456], [6.817, 6.023, 8.117], [3.186, 9.833, 12.642], [0.819, 8.82, 12.479], [9.368, 6.725, 14.533], [5.844, 0.314, 9.533], [9.848, 2.943, 7.916], [9.446, 10.3, 8.153], [5.309, 4.382, 14.078], [4.066, 5.213, 5.737], [2.278, 2.903, 11.181], [5.896, 3.523, 7.769], [5.955, 1.586, 5.844], [10.474, 4.151, 5.626], [6.244, 3.152, 6.223], [1.408, 8.662, 7.976], [2.59, 8.597, 5.736], [10.284, 9.016, 6.014], [8.441, 7.936, 7.513], [7.284, 2.653, 10.632], [8.543, 1.814, 9.973], [6.064, 0.06, 6.457], [7.864, 3.404, 6.037], [1.165, 8.214, 6.443], [2.559, 4.74, 5.289], [1.379, 4.453, 7.792], [7.281, 10.047, 9.63], [2.838, 1.825, 14.381], [1.242, 4.994, 6.241], [0.971, 6.608, 6.272], [2.426, 6.592, 9.239], [1.844, 5.664, 12.338], [8.765, 0.237, 9.612], [4.802, 10.207, 10.608], [7.103, 4.155, 9.966], [9.262, 3.897, 6.701], [3.867, 6.323, 8.53], [2.514, 8.839, 10.424], [5.434, 0.229, 7.957], [4.122, 8.143, 6.142], [0.119, 8.057, 10.075], [6.134, 4.733, 8.83], [9.126, 5.378, 7.343], [7.634, 10.082, 6.3], [3.843, 5.244, 7.336], [2.26, 10.679, 18.602], [5.678, 8.267, 20.83], [5.677, 10.99, 20.636], [2.221, 10.637, 15.262], [9.178, 8.266, 20.828], [7.43, 5.781, 22.591], [10.564, 5.344, 15.443], [9.336, 1.811, 16.972], [9.18, 10.99, 20.636], [0.427, 3.34, 22.641], [9.178, 4.488, 22.218], [0.867, 2.629, 14.036], [5.666, 10.712, 18.425], [3.927, 5.781, 22.591], [9.176, 3.016, 20.828], [3.965, 8.15, 16.807], [3.927, 8.589, 22.643], [7.427, 3.339, 22.646], [0.202, 8.213, 17.471], [0.448, 1.697, 19.051], [9.41, 9.667, 16.641], [9.179, 9.737, 22.22], [0.428, 8.589, 22.642], [0.428, 0.532, 22.593], [1.294, 6.533, 16.643], [0.6, 2.924, 17.44], [1.277, 3.647, 15.705], [3.667, 6.935, 18.554], [8.858, 7.19, 17.451], [7.564, 9.703, 18.452], [7.273, 2.562, 14.86], [0.427, 5.782, 22.591], [2.178, 4.487, 22.217], [7.688, 4.218, 13.705], [0.484, 6.923, 19.034], [5.791, 8.787, 17.062], [7.428, 0.53, 22.593], [0.375, 9.668, 18.824], [1.993, 1.272, 16.918], [9.179, 5.741, 20.633], [2.173, 3.919, 18.237], [2.178, 10.99, 20.636], [5.678, 5.741, 20.635], [5.678, 3.016, 20.83], [9.851, 4.515, 17.256], [5.678, 4.488, 22.218], [7.427, 7.152, 21.117], [4.67, 6.448, 15.834], [0.418, 0.768, 14.517], [1.434, 5.202, 13.794], [2.178, 3.015, 20.828], [7.137, 5.1, 15.721], [3.928, 3.34, 22.644], [3.927, 1.901, 21.119], [9.169, 10.963, 18.508], [7.428, 8.589, 22.645], [2.177, 5.741, 20.634], [2.178, 9.737, 22.218], [8.712, 5.084, 12.026], [7.505, 8.617, 14.614], [0.427, 7.151, 21.117], [5.679, 9.737, 22.22], [0.426, 1.901, 21.118], [2.177, 8.267, 20.826], [3.928, 0.531, 22.594], [3.932, 1.535, 18.987], [7.449, 1.738, 18.942], [2.098, 5.826, 18.498], [5.097, 3.815, 16.585], [7.427, 1.901, 21.119], [3.927, 7.152, 21.117], [7.722, 8.547, 16.691], [3.909, 9.579, 18.41], [9.277, 0.686, 15.405], [3.91, 9.518, 15.239], [7.391, 3.018, 16.961], [9.376, 5.784, 18.649], [4.585, 5.422, 12.737], [5.831, 1.217, 16.744], [3.834, 3.04, 17.826], [1.001, 2.642, 12.09], [5.116, 2.139, 14.784], [7.415, 6.358, 11.39], [6.993, 6.402, 13.228], [1.928, 9.129, 16.79], [5.574, 9.519, 14.235]]}, "run_times": ["melt and quench of 2 cells with the learned potential PET-MAD, 64 runs (158 atoms): 1,985 to 5,179 s each on 4 vCPUs (AMD EPYC, Intel Xeon).", "r²SCAN relaxation, 127 runs (158 atoms): 90 to 595 s each on 16 vCPUs (AMD EPYC, Intel Xeon).", "HSE06 single point, 4 runs (158 atoms): 403 to 1,016 s each on 16 vCPUs (AMD EPYC, Intel Xeon)."]}